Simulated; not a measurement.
{"formula": "CeAl2Ge2", "space_group": "P-3m1", "property": "magnetic moments under pressure", "method": {"name": "r²SCAN, from cells of slightly less and more volume with the shape and atoms relaxed, at 0 K", "program": "dft", "known_error": "In our tests of r²SCAN on three strongly magnetic metals, the net moment's fall with pressure was within 12% of the measured one in two of them, but three times too small in YFe₂, and in 29 crystals whose d ln m/d ln V was 1 or more, another meta-GGA found no magnetic order in half, and typically differed by a factor of two in the rest."}, "notes": ["The remaining notes are on the crystal's structure and ground state.", "r²SCAN leaves the 4f electron of trivalent Ce at the Fermi level, which can make an insulator a metal. A partly filled 4f shell has several states in r²SCAN, and a calculation can end in one that is up to 0.1 eV per atom above the lowest.", "r²SCAN can give a metal moments that are too large, or that the real one lacks, and can choose the wrong order."], "caution": "Some of these results are doubtful; see the notes after them.", "structure": {"cell": {"a": 4.268, "c": 6.977}, "sites": [["Ce", "1a", 0, 0, 0], ["Al", "2d", "1/3", "2/3", 0.3632], ["Ge", "2d", "1/3", "2/3", 0.7312]], "relaxed_in": "r²SCAN", "starting_structure": "a calculated one from the Materials Project"}, "values": {"log_moment_slope_with_log_volume": 0.4, "hydrostatic_bulk_modulus_GPa": 70.9}, "ground_state": {"method": "r²SCAN", "program": "dft", "energy_above_hull_meV_per_atom": 0, "magnetic_order": "antiferromagnetic", "kind_of_order_is_decided_in_this_method": false}, "notes_on_the_results": {"notes": ["With 2% less and more volume (steps of 0.02 in ln V), and the shape and atoms relaxed, in the same magnetic order, the pressure changes by +1.47 and −1.36 GPa, which is a bulk modulus of 70.9 GPa. Each 1% of volume changes a by 0.37% and c by 0.26%.", "The integral of the spin density's size, which is 0.23 μB per atom, changes by −0.84% when squeezed and by +0.77% when stretched, so d ln m/d ln V is 0.40.", "Its elastic constants didn't settle whether the structure is mechanically stable, and these results are for it with its symmetry kept.", "The remaining notes are on the crystal's structure and ground state.", "The magnetic order is undecided, since the states that were compared may fill their orbitals differently.", "In its magnetic order, a distortion strains the crystal by up to 0.4%, which is averaged out in the structure that is given."]}, "run_times": {"this_property": ["r²SCAN relaxation in a fixed cell, 7 runs (10 atoms, 400 k-points, spin-polarised): from 83 s (1 step) to 2.7 min (3 steps) on 16 vCPUs (AMD EPYC), summing to 16 min."]}}